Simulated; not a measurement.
{"formula": "Cu3Ni4ZrO12", "space_group": "Im-3", "property": "orbital make-up of the electronic states", "method": {"name": "r²SCAN+U (U = 3 eV on Cu and 2.4 eV on Ni), with Löwdin's projections of the states", "program": "our DFT code", "known_error": "In our tests on eleven compounds of Cr to Ni, VASP's U, which acts on other orbitals than our DFT code's, gave the d states 1 to 9 points more of the valence edge, in one made the lowest empty state another band's, and moved the d states' centre up by up to 0.4 eV and the anion's p down by up to 0.6 in the five where those were compared, while another choice of orbitals often changes a share by 10 to 60% of itself."}, "notes": ["Our DFT code projects the states on free atoms' orbitals, made orthogonal by Löwdin's method, and our own script averages over energy, so counts and shares are approximate.", "A shell's centre is the mean energy of the middle 80% of its filled states, over all its element's atoms, and its marks are the means around their 10% and 90% points. Its count includes its share of the bonds, so a formally empty shell has one too.", "What a shell has below the lowest energy that is counted, as in the 2s bands of N, O and F, is left out, so its count can be short.", "Energies are from the Fermi level, and states are counted down to −12 eV. A shell may have gaps between its marks, so its centre is a mean and needn't be a level. Weight in a distant band can pull a mark far out, and the centre too.", "The U lowers the filled states of the shell that it acts on and raises the empty ones, so these figures depend on its size.", "Densities of states are of both spins, and are converged to about 5%, except beside narrow peaks and in dips. Those at the Fermi level are averaged over about 0.1 eV, so beside a steep edge they take in its tail.", "The rest of the states lies in shells that aren't named, such as most elements' outer s, or in no orbital, as between the atoms. Most metals' empty p shells aren't projected on, so their neighbours' counts and shares take in part of that weight.", "The remaining notes are on the crystal's structure and ground state.", "r²SCAN+U can choose the wrong magnetic order, or give one to a crystal that really has none."], "caution": "The crystal's structure or ground state is in some doubt; see the notes after the results.", "values": {"filled_shells": {"Cu 3d": {"electrons_per_atom": 9.1, "centre_eV": -4.25, "lower_mark_eV": -6.4, "upper_mark_eV": -2.5}, "Ni 3d": {"electrons_per_atom": 8.0, "centre_eV": -3.88, "lower_mark_eV": -6.6, "upper_mark_eV": -1.6}, "Zr 4d": {"electrons_per_atom": 1.7, "centre_eV": -3.81, "lower_mark_eV": -6.9, "upper_mark_eV": -1.4}, "O 2p": {"electrons_per_atom": 5.0, "centre_eV": -3.94, "lower_mark_eV": -6.9, "upper_mark_eV": -1.2}}, "states_at_the_fermi_level_per_eV_per_atom": 0.17, "mean_states_per_eV_per_atom_in_ranges_from_the_fermi_level": {"−1.5 to 0 eV": 0.45, "−0.3 to 0 eV": 0.2, "0 to 0.3 eV": 0.21, "0 to 1.5 eV": 0.3}, "shares_at_the_fermi_level_percent": {"O 2p": 63, "Ni 3d": 21, "Cu 3d": 12, "Zr 4d": 1, "the rest": 4}, "states_at_the_fermi_level_per_eV_per_atom_of_its_element": {"Cu 3d": 0.13, "Ni 3d": 0.18, "Zr 4d": 0.023, "O 2p": 0.18}}, "structure": {"cell": {"a": 7.162}, "sites": [["Cu", "6b", 0, 0.5, 0.5], ["Ni", "8c", 0.25, 0.25, 0.25], ["Zr", "2a", 0, 0, 0], ["O", "24g", 0, 0.1671, 0.2963]], "relaxed_in": "r²SCAN+U (U = 3 eV on Cu and 2.4 eV on Ni)", "starting_structure": "a calculated one from the Open Quantum Materials Database"}, "ground_state": {"method": "r²SCAN+U", "program": "our DFT code", "energy_above_hull_meV_per_atom": 93, "magnetic_order": "ferromagnetic"}, "notes_on_the_results": {"notes": ["Within 1.5 eV of the Fermi level the density of states, per eV and atom and averaged over about 0.1 eV, is highest (1.03) at −1.35 eV. Within 1.5 eV of the Fermi level it is lowest (0.035) at the upper end of that range.", "The remaining notes are on the crystal's structure and ground state.", "The Ni ions lie on a symmetry axis and, by a rough count from the net moment, may have their d level partly filled, and no run started from a Jahn–Teller distortion that alternates from ion to ion. So r²SCAN+U could have missed a gap that needs such a distortion, or an order of the orbitals or charges.", "The electrons with a U may settle in several states, and this is the lowest that a search found in this cell.", "The crystal comes out as a metal with its U, which suits insulators: a U favours moments, and an order of charges or orbitals that would open a gap can be missed."]}, "run_times": {"this_property": ["Our DFT code, r²SCAN+U single point with density of states (20 atoms, 7×7×7 k-mesh, 13×13×13 k-mesh for the density of states, spin-polarised): 44 s on 16 vCPUs (AMD EPYC)."]}}